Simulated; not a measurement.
{"formula": "CsZnScTe2Se", "space_group": "Cmcm", "property": "band gap", "method": {"name": "HSE06, without phonons or spin–orbit coupling, but for the values that name the coupling", "program": "dft", "known_error": "In our tests on 150 semiconductors to which it gave 1 to 4 eV, HSE06 missed the measured gap by 0.3 eV on average, and was up to about 1 eV too narrow in ionic ones."}, "notes": ["The change that spin–orbit coupling makes to the gap is from HSE06 made self-consistent with it.", "In our tests on 16 gaps under 4 eV, HSE06 with the coupling was 0.2 eV narrower than measured on average, and it can be 1 eV narrower in an ionic crystal."], "values": {"band_gap_eV": 1.82, "gap_type": "direct", "valence_top_at": "Γ", "conduction_bottom_at": "Γ", "least_direct_gap_eV": 1.82, "band_gap_with_spin_orbit_eV": 1.63, "least_direct_gap_with_spin_orbit_eV": 1.63}, "structure": {"cell": {"a": 4.155, "b": 16.461, "c": 10.866}, "sites": [["Cs", "4c", 0, 0.2646, 0.25], ["Zn", "4c", 0, 0.5379, 0.25], ["Sc", "4a", 0, 0, 0], ["Te", "8f", 0, 0.3785, 0.5465], ["Se", "4c", 0, 0.952, 0.25]], "relaxed_in": "r²SCAN+rVV10", "starting_structure": "a calculated one from the Open Quantum Materials Database"}, "ground_state": {"method": "r²SCAN+rVV10", "program": "dft", "energy_above_hull_meV_per_atom": 16, "band_gap_eV": 1.29, "band_gap_with_spin_orbit_eV": 1.13, "magnetic_order": "none"}, "run_times": {"this_property": ["HSE06 single point with band energies (12 atoms, 60 k-points, bands at 3 k-points): 71 s on 16 vCPUs (Intel Xeon).", "HSE06 single point (12 atoms, 10 k-points): 19 s on 16 vCPUs (Intel Xeon).", "HSE06+SOC single point (12 atoms, 10 k-points): 84 s on 16 vCPUs (Intel Xeon).", "Together these used 46 vCPU-minutes."]}}